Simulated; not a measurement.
{"formula": "In2V2O7", "space_group": "Cm", "property": "surface energy and band edges", "of": {"face": "(1 1 -1)", "terminations": ["half a plane of O, with InO at 0.76 Å beneath it as cut", "half a plane of O, with InO at 0.76 Å beneath it as cut"]}, "method": {"name": "r²SCAN+U (U = 1 eV on V) on a slab", "program": "dft"}, "notes": ["The cut leaves half of one plane on each side, and a face that ends in a whole plane can have very different values.", "The cut breaks 10.6 In–O (2.17 to 2.22 Å) and 2.7 V–O (1.74 to 1.77 Å) bonds per nm², for the two new faces together.", "The slab's two sides end in the same planes, but their atoms may lie differently, so its energy and stress are their means, and any pair of numbers has one for each.", "In the slab's middle, the orbitals that have a U started from the crystal's own filling. Near its faces they went on from a thinner slab's, which had started from that too. The free atoms were slightly shaken. The outer ions' other fillings weren't searched, and one may lie lower.", "The slab is bare and stoichiometric. A learned potential (PET-OMat) chose its cut and starting positions, from which r²SCAN+U relaxed it, with its middle held.", "The remaining notes are on the crystal's structure and ground state.", "The crystal's structure is within 0.1 Å of space group C2/m.", "r²SCAN+U can choose the wrong magnetic order, or give one to a crystal that really has none.", "A U can give moments to a compound with one d electron that really has none, as it does the metal SrVO₃, and VO₂, whose ions really pair.", "With a U, an order of the d orbitals can distort a crystal far more than it really does."], "caution": "Some of these results are doubtful; see the notes after them.", "structure": {"cell": {"a": 6.355, "b": 9.128, "c": 5.142, "beta": 100.13}, "sites": [["In", "4b", 0, 0.187, 0], ["V", "2a", 0.2478, 0, 0.6016], ["V", "2a", 0.7478, 0, 0.397], ["O", "2a", 0.0725, 0, 0.2741], ["O", "2a", 0.5008, 0, 0.5006], ["O", "2a", 0.9277, 0, 0.7229], ["O", "4b", 0.2301, 0.3325, 0.2127], ["O", "4b", 0.2712, 0.1662, 0.7982]], "relaxed_in": "r²SCAN+U (U = 1 eV on V)", "starting_structure": "a calculated one from the Alexandria database", "slab": {"atoms": 110, "thickness_A": 19.5, "surface_cell": {"a": 5.56, "b": 13.53, "gamma": 87.2}}}, "values": {"mean_surface_energy_J_per_m2": null, "ionisation_energy_eV": null, "electron_affinity_eV": null}, "ground_state": {"method": "r²SCAN+U", "program": "dft", "energy_above_hull_meV_per_atom": 26, "magnetic_order": "ferromagnetic", "kind_of_order_is_decided_in_this_method": false}, "notes_on_the_results": {"notes": ["The slab, or the cell that it's set against, may not have kept the crystal's state of spins and orbitals. More than 3.5 Å below the face, neighbouring atoms move 0.5 Å against each other as the slab relaxes, so it may no longer be a piece of this crystal. So its figures are unreliable, and none is given as a value.", "The remaining notes are on the crystal's structure and ground state.", "The crystal's relaxation began in space group C2/m with 11 atoms in the primitive cell, and didn't keep that symmetry.", "The magnetic order is undecided, since the lowest states are too close to rank with confidence.", "The gap depends on the order: in r²SCAN+U and on the same k-points, another state, with opposed spins and no net moment, has a gap that is 0.28 eV wider."], "on_the_method": {"known_error": "None applies, since it gives no value."}}, "run_times": {"this_property": ["The learned potential PET-OMat, first guess at the structure, which DFT may not use (11 atoms): 9 s on 4 vCPUs (AMD EPYC).", "The learned potential PET-OMat, screening and relaxations of candidate slabs, 4 runs (at most 96 atoms): from 91 s (1 face) to 8.0 min (14 faces) on 16 vCPUs (AMD EPYC), summing to 14 min.", "r²SCAN+U relaxation in a fixed cell, 14 runs (spin-polarised): from 26 s (11 atoms, 216 k-points, 7 steps) to 9.5 min (110 atoms, 8 k-points, cell with vacuum, 11 steps) on 16 vCPUs (AMD EPYC), summing to 42 min.", "r²SCAN+U single point, 24 runs (spin-polarised): from 15 s (22 atoms, 12 k-points, cell with vacuum) to 21 min (110 atoms, 40 k-points, cell with vacuum) on 16 vCPUs (AMD EPYC), summing to 77 min.", "r²SCAN+U single point with band energies, 4 runs (spin-polarised, cell with vacuum): from 1.9 min (33 atoms, 36 k-points, bands at 38 k-points) to 10 min (110 atoms, 18 k-points, bands at 22 k-points) on 16 vCPUs (AMD EPYC), summing to 17 min.", "r²SCAN+U single point with band energies, 2 runs (11 atoms, bands at 1 k-point, spin-polarised): 12 s (48 k-points) and 24 s (144 k-points) on 4 vCPUs (AMD EPYC).", "HSE06 single point with band energies (11 atoms, 48 k-points, bands at 4 k-points, spin-polarised): 98 s on 16 vCPUs (Intel Xeon).", "HSE06 single point, 2 runs (12 k-points, spin-polarised, cell with vacuum): 14 min (22 atoms) and 39 min (33 atoms) on 16 vCPUs (AMD EPYC).", "Together these used 55 vCPU-hours.", "These runs were for 5 cuts of its faces together."]}}